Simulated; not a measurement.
{"series": "on hydroxylated monoclinic HfO₂(001), with 7.6 bridging OH per nm²: InMe₃ loses one Me after another, the first as it arrives from the gas", "what_changes": "the number of ligands already lost", "about": "These values are gathered from the members' own records, and the series may have further members that aren't given here. A pair of members is compared in the methods that have both. The methods disagree on it if two put it in opposite orders, each by more than any stated margin, and it's otherwise too close to tell if one is within that margin. Signs are counted likewise. A percentage is null where the mean size is within the margin. Agreement between methods doesn't show that they're right.", "quantities": [{"quantity": "the barrier from the lowest earlier minimum on the surface to the saddle, in eV", "methods_and_checks": ["Plane-wave PAW DFT on slabs in VASP 6.6.1, with no zero-point terms. A learned potential proposed the structures, r²SCAN+rVV10 converged them, and any other method is a single point on those. This sort of step missed our check against measurements. Against 4 measured apparent activation energies, of silanes with silica's OH and of water with Al–CH₃, with zero-point terms added, r²SCAN+rVV10 was off by 0.27 eV on average (31% of their mean size), and too low in 2. On the same structures the error was 0.26 eV (30%) in HSE06-D3(BJ), 0.28 eV (33%) in rev-vdW-DF2, 0.48 eV (56%) in RPBE. Of 5 differences over 0.3 eV between those cases, r²SCAN+rVV10 had the right sign in 3, and was off by 0.45 eV (55%) on average. One reference was measured in supercritical CO₂, and one is our slope through two measured rates. No barrier of a metal precursor, or on a nitride, was checked. As a rough test of energies, one molecule's ligand exchanges in r²SCAN+rVV10 released this share of a whole cycle's measured heat, which includes the film's condensation: 72% for Al₂O₃. These checks, and any counts of repeated searches, are from calculations in our DFT code, another code. On our DFT code's structures for 81 cases, VASP's barriers and energies differed from that code's by a mean 0.016 eV in r²SCAN+rVV10 (1.4% of their mean size), by 0.009 eV or less in HSE06-D3(BJ) and RPBE (under 1%), and by 0.031 eV in rev-vdW-DF2 (3%). In the 38 quickest of 64 cases that were repeated whole, r²SCAN+rVV10's values differed by a median 0.013 eV (1%). But three of those searches ended with another path or site, and had values up to fourfold, or 1.5 eV, apart. RPBE has no dispersion term, so can put a state that dispersion binds, as it does a large adsorbed molecule, far too high. The methods' agreement is therefore also counted without it."], "members": [{"member": "0", "r²SCAN+rVV10": 0.49, "HSE06-D3(BJ)": 0.59, "rev-vdW-DF2": 0.49, "RPBE": 0.58}, {"member": "1", "r²SCAN+rVV10": 1.15, "HSE06-D3(BJ)": 1.2, "rev-vdW-DF2": 1.1, "RPBE": 1.06}], "agreement": {"margin": 0.03, "all methods but RPBE": {"on_each_member's_sign": {"agree": 2, "disagree": 0}, "on_each_pair's_order": {"agree": 1, "disagree": 0}}, "all methods": {"on_each_member's_sign": {"agree": 2, "disagree": 0}, "on_each_pair's_order": {"agree": 1, "disagree": 0}}, "HSE06-D3(BJ) against r²SCAN+rVV10": {"on_each_member's_sign": {"agree": 2, "disagree": 0}, "on_each_pair's_order": {"agree": 1, "disagree": 0}, "mean_difference": 0.075, "mean_absolute_difference_as_percent_of_the_mean_size": 9.1, "mean_absolute_difference_in_changes_between_members_as_percent_of_their_mean_size": 7.6}, "rev-vdW-DF2 against r²SCAN+rVV10": {"on_each_member's_sign": {"agree": 2, "disagree": 0}, "on_each_pair's_order": {"agree": 1, "disagree": 0}, "mean_difference": -0.025, "mean_absolute_difference_as_percent_of_the_mean_size": 3.0, "mean_absolute_difference_in_changes_between_members_as_percent_of_their_mean_size": 7.6}, "RPBE against r²SCAN+rVV10": {"on_each_member's_sign": {"agree": 2, "disagree": 0}, "on_each_pair's_order": {"agree": 1, "disagree": 0}, "mean_difference": 0.0, "mean_absolute_difference_as_percent_of_the_mean_size": 11.0, "mean_absolute_difference_in_changes_between_members_as_percent_of_their_mean_size": 27.3}}}, {"quantity": "the largest rise on the whole way from the reactants to the products, any desorption included, in eV", "methods_and_checks": ["Plane-wave PAW DFT on slabs in VASP 6.6.1, with no zero-point terms. A learned potential proposed the structures, r²SCAN+rVV10 converged them, and any other method is a single point on those. This sort of step missed our check against measurements. Against 4 measured apparent activation energies, of silanes with silica's OH and of water with Al–CH₃, with zero-point terms added, r²SCAN+rVV10 was off by 0.27 eV on average (31% of their mean size), and too low in 2. On the same structures the error was 0.26 eV (30%) in HSE06-D3(BJ), 0.28 eV (33%) in rev-vdW-DF2, 0.48 eV (56%) in RPBE. Of 5 differences over 0.3 eV between those cases, r²SCAN+rVV10 had the right sign in 3, and was off by 0.45 eV (55%) on average. One reference was measured in supercritical CO₂, and one is our slope through two measured rates. No barrier of a metal precursor, or on a nitride, was checked. As a rough test of energies, one molecule's ligand exchanges in r²SCAN+rVV10 released this share of a whole cycle's measured heat, which includes the film's condensation: 72% for Al₂O₃. These checks, and any counts of repeated searches, are from calculations in our DFT code, another code. On our DFT code's structures for 81 cases, VASP's barriers and energies differed from that code's by a mean 0.016 eV in r²SCAN+rVV10 (1.4% of their mean size), by 0.009 eV or less in HSE06-D3(BJ) and RPBE (under 1%), and by 0.031 eV in rev-vdW-DF2 (3%). In the 38 quickest of 64 cases that were repeated whole, r²SCAN+rVV10's values differed by a median 0.013 eV (1%). But three of those searches ended with another path or site, and had values up to fourfold, or 1.5 eV, apart. RPBE has no dispersion term, so can put a state that dispersion binds, as it does a large adsorbed molecule, far too high. The methods' agreement is therefore also counted without it."], "members": [{"member": "0", "r²SCAN+rVV10": 0.49, "HSE06-D3(BJ)": 0.59, "rev-vdW-DF2": 0.49, "RPBE": 0.77}, {"member": "1", "r²SCAN+rVV10": 1.15, "HSE06-D3(BJ)": 1.2, "rev-vdW-DF2": 1.1, "RPBE": 1.06}], "agreement": {"margin": 0.03, "all methods but RPBE": {"on_each_member's_sign": {"agree": 2, "disagree": 0}, "on_each_pair's_order": {"agree": 1, "disagree": 0}}, "all methods": {"on_each_member's_sign": {"agree": 2, "disagree": 0}, "on_each_pair's_order": {"agree": 1, "disagree": 0}}, "HSE06-D3(BJ) against r²SCAN+rVV10": {"on_each_member's_sign": {"agree": 2, "disagree": 0}, "on_each_pair's_order": {"agree": 1, "disagree": 0}, "mean_difference": 0.075, "mean_absolute_difference_as_percent_of_the_mean_size": 9.1, "mean_absolute_difference_in_changes_between_members_as_percent_of_their_mean_size": 7.6}, "rev-vdW-DF2 against r²SCAN+rVV10": {"on_each_member's_sign": {"agree": 2, "disagree": 0}, "on_each_pair's_order": {"agree": 1, "disagree": 0}, "mean_difference": -0.025, "mean_absolute_difference_as_percent_of_the_mean_size": 3.0, "mean_absolute_difference_in_changes_between_members_as_percent_of_their_mean_size": 7.6}, "RPBE against r²SCAN+rVV10": {"on_each_member's_sign": {"agree": 2, "disagree": 0}, "on_each_pair's_order": {"agree": 1, "disagree": 0}, "mean_difference": 0.095, "mean_absolute_difference_as_percent_of_the_mean_size": 22.6, "mean_absolute_difference_in_changes_between_members_as_percent_of_their_mean_size": 56.1}}}, {"quantity": "the reaction energy, in eV", "methods_and_checks": ["Plane-wave PAW DFT on slabs in VASP 6.6.1, with no zero-point terms. A learned potential proposed the structures, r²SCAN+rVV10 converged them, and any other method is a single point on those. This sort of step missed our check against measurements. Against 4 measured apparent activation energies, of silanes with silica's OH and of water with Al–CH₃, with zero-point terms added, r²SCAN+rVV10 was off by 0.27 eV on average (31% of their mean size), and too low in 2. On the same structures the error was 0.26 eV (30%) in HSE06-D3(BJ), 0.28 eV (33%) in rev-vdW-DF2, 0.48 eV (56%) in RPBE. Of 5 differences over 0.3 eV between those cases, r²SCAN+rVV10 had the right sign in 3, and was off by 0.45 eV (55%) on average. One reference was measured in supercritical CO₂, and one is our slope through two measured rates. No barrier of a metal precursor, or on a nitride, was checked. As a rough test of energies, one molecule's ligand exchanges in r²SCAN+rVV10 released this share of a whole cycle's measured heat, which includes the film's condensation: 72% for Al₂O₃. These checks, and any counts of repeated searches, are from calculations in our DFT code, another code. On our DFT code's structures for 81 cases, VASP's barriers and energies differed from that code's by a mean 0.016 eV in r²SCAN+rVV10 (1.4% of their mean size), by 0.009 eV or less in HSE06-D3(BJ) and RPBE (under 1%), and by 0.031 eV in rev-vdW-DF2 (3%). In the 38 quickest of 64 cases that were repeated whole, r²SCAN+rVV10's values differed by a median 0.013 eV (1%). But three of those searches ended with another path or site, and had values up to fourfold, or 1.5 eV, apart. RPBE has no dispersion term, so can put a state that dispersion binds, as it does a large adsorbed molecule, far too high. The methods' agreement is therefore also counted without it."], "members": [{"member": "0", "r²SCAN+rVV10": -2.2, "HSE06-D3(BJ)": -2.15, "rev-vdW-DF2": -1.93, "RPBE": -1.05}, {"member": "1", "r²SCAN+rVV10": -0.01, "HSE06-D3(BJ)": 0.01, "rev-vdW-DF2": -0.13, "RPBE": -0.68}], "agreement": {"margin": 0.03, "all methods but RPBE": {"on_each_member's_sign": {"agree": 1, "disagree": 0, "too_close_to_tell": 1}, "on_each_pair's_order": {"agree": 1, "disagree": 0}}, "all methods": {"on_each_member's_sign": {"agree": 1, "disagree": 0, "too_close_to_tell": 1}, "on_each_pair's_order": {"agree": 1, "disagree": 0}}, "HSE06-D3(BJ) against r²SCAN+rVV10": {"on_each_member's_sign": {"agree": 1, "disagree": 0, "too_close_to_tell": 1}, "on_each_pair's_order": {"agree": 1, "disagree": 0}, "mean_difference": 0.035, "mean_absolute_difference_as_percent_of_the_mean_size": 3.2, "mean_absolute_difference_in_changes_between_members_as_percent_of_their_mean_size": 1.4}, "rev-vdW-DF2 against r²SCAN+rVV10": {"on_each_member's_sign": {"agree": 1, "disagree": 0, "too_close_to_tell": 1}, "on_each_pair's_order": {"agree": 1, "disagree": 0}, "mean_difference": 0.075, "mean_absolute_difference_as_percent_of_the_mean_size": 17.6, "mean_absolute_difference_in_changes_between_members_as_percent_of_their_mean_size": 17.8}, "RPBE against r²SCAN+rVV10": {"on_each_member's_sign": {"agree": 1, "disagree": 0, "too_close_to_tell": 1}, "on_each_pair's_order": {"agree": 1, "disagree": 0}, "mean_difference": 0.24, "mean_absolute_difference_as_percent_of_the_mean_size": 82.4, "mean_absolute_difference_in_changes_between_members_as_percent_of_their_mean_size": 83.1}}}]}